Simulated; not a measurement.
{"material": "amorphous SiO₂/largely crystalline HfO₂ with an oxide layer of 75% Na and 25% Dy", "family": "dipole layers between amorphous silica and largely crystalline hafnia", "design": {"dopant": "Na", "codopant": "Dy", "share": 25}, "added_cations_1e14_per_cm2": {"Dy": 1.81, "Na": 5.44}, "method": "Learned potentials made this structure. NEP89 quenched the two films, and PET-MAD relaxed them, and then, with every mass set to 25 u, melted the middle of the stack at 5000 K, held it at 3200 K for 4.5 ps, cooled it to 1400 K in 9 ps and then to 100 K, and relaxed it. r²SCAN in our DFT code at 500 eV (PAW, Γ point, dipole correction) then relaxed it for up to 12 steps, towards 0.12 eV/Å. Atoms tagged 0 stayed where the potentials put them, and those tagged 2 moved as one body. The undoped stacks' and crystalline oxides' values were calculated beforehand in our DFT code, with the same PAW files. A threshold shift is the vacuum step of a blank, which is the same stack with a layer of HfO₂, less this stack's. The learned potential is poor for open 4f shells, so it melted Y in place of Dy, and only the DFT relaxation tells the two apart. There Dy is trivalent, with its 4f electrons held in the core, so their levels are left out of the gap.", "check_against_measurements": "This method missed its check: for six elements, differences between mean shifts were 0.32 V off, where 0.25 was allowed and predicting no change gives 0.44. That supports a large change's direction, and not its size. The other quantities are unchecked. Measured with Dy alone, in other stacks: about −0.25 V from a 1 nm cap, of which an unknown share reached the interface (Van Elshocht et al., Journal of Vacuum Science and Technology B 27, 209, 2009). No measured shift was compared for Na.", "limits": "There is no silicon channel, gate metal or fixed charge, and the layer was put at the interface by hand. The potentials have no explicit long-range electrostatics. PET-MAD's energies favour large dipoles more than r²SCAN's do, so it probably exaggerates differences between layers. The slab's free faces can set its gap. The melt's height is fixed by an assumed volume for each oxide, which the added thickness mostly repeats.", "note": "This is one small glass. Its step scatters from glass to glass by 0.6 to 1.2 V, depending on the layer, so only the mean of many is a prediction. A state's shares are as our DFT code divides it among the atoms, and another division would give other shares.", "caution": "Some of these results are doubtful; see the notes after them.", "zero_of_the_shifts": "The blank only adds HfO₂ to HfO₂, which should shift nothing, yet its vacuum step lies 0.26 ± 0.05 V from that of the stack with no layer, for an unknown cause. So the zero of these shifts is unsure by about that much, and those from the blank were mostly more negative than the measured ones.", "threshold_shift_of_all_cells_V": {"mean": -1.34, "standard_error": 0.082, "cells": 127, "mean_from_the_stack_with_no_layer": -1.087}, "r2SCAN": {"vacuum_step_hafnia_less_silica_eV": -0.591, "slab_gap_eV": 4.331, "highest_filled_state_shares": {"O": 0.93, "Si": 0.03, "Hf": 0.0, "Dy": 0.0, "Na": 0.03}, "lowest_empty_state_shares": {"O": 0.61, "Si": 0.14, "Hf": 0.1, "Dy": 0.05, "Na": 0.11}, "threshold_shift_V": -0.832, "largest_force_left_eV_per_angstrom": 0.094, "dopants": {"Dy": {"effective_coordination_number": 3.9, "oxygen_bond_angstrom": 2.176, "share_of_its_oxygens_on_Si": 0.89, "share_of_its_oxygens_on_Hf": 0.11}, "Na": {"effective_coordination_number": 3.77, "oxygen_bond_angstrom": 2.344, "share_of_its_oxygens_on_Si": 0.63, "share_of_its_oxygens_on_Hf": 0.47}}, "Si_O_Si_bridges": 42, "oxygens_on_one_Si": 12, "O_O_bonds": 0}, "structure_from_the_learned_potentials": {"cell_angstrom": [10.5, 10.5, 29.0], "elements": "O O Si O O O O O O Si Si O Si Si Si O O O Si O O O Si O O O Si Si O O Si O O O Si O Si O O Si O O O O O Si O Si O Si Si O O Si Si Si O O O O O Si O O O O Si Si O O O O Hf Hf O Hf O O Hf O Hf O O Hf Hf O Hf O Hf O O O O O O Hf O O O O O Hf O Hf O O Hf Hf O O Hf O O O O O O O O O Hf O O O O Hf O O Hf Hf Hf O O Hf O Hf Hf O O O O O Hf O Dy Dy O Na Na Na Na O O O O O Na Na", "tags": "10000100011111010100010000011110100100011101110110011100100100010010101011121212111122212122221111112211112121212221212212112212111122222222112211111111111111", "positions_angstrom": [[3.071, 5.843, 10.447], [2.27, 1.735, 8.69], [4.449, 5.534, 6.492], [8.019, 7.15, 5.499], [8.524, 3.012, 6.724], [1.072, 4.047, 10.398], [5.318, 6.712, 5.751], [0.569, 9.319, 8.94], [6.514, 10.289, 7.99], [2.666, 9.687, 10.815], [3.117, 6.76, 14.569], [5.836, 8.655, 10.015], [8.449, 1.551, 15.181], [0.903, 7.65, 12.316], [6.81, 8.898, 8.807], [3.894, 8.957, 11.563], [5.598, 1.404, 6.127], [8.332, 9.041, 9.421], [6.651, 0.181, 6.392], [6.735, 7.722, 7.697], [9.37, 0.597, 8.143], [5.422, 0.59, 11.148], [8.494, 4.187, 7.836], [1.124, 5.967, 8.615], [9.398, 8.479, 7.19], [2.342, 7.92, 7.468], [1.857, 1.486, 7.102], [10.059, 3.426, 10.427], [2.524, 0.693, 11.321], [2.044, 7.203, 13.418], [9.619, 2.928, 12.729], [7.057, 4.287, 8.537], [3.336, 2.469, 14.485], [2.818, 5.676, 6.398], [5.484, 4.293, 8.882], [8.423, 10.487, 14.844], [4.62, 2.615, 6.624], [8.17, 0.663, 5.955], [8.886, 5.684, 7.42], [5.801, 7.306, 13.183], [3.189, 5.133, 14.685], [5.524, 3.946, 13.997], [1.88, 10.378, 6.87], [4.541, 7.415, 14.158], [10.093, 2.041, 11.337], [1.47, 5.606, 10.171], [4.791, 5.529, 8.087], [3.936, 3.835, 13.961], [7.12, 6.826, 13.945], [1.972, 9.331, 8.103], [1.638, 6.504, 7.148], [9.07, 4.118, 11.609], [7.076, 2.03, 15.988], [4.21, 5.198, 11.395], [9.27, 1.555, 6.82], [6.573, 7.714, 6.077], [0.629, 6.424, 11.263], [0.367, 1.914, 6.543], [4.869, 4.063, 5.892], [6.205, 8.796, 12.584], [4.868, 2.918, 8.226], [9.285, 6.987, 6.538], [3.149, 9.836, 9.095], [5.305, 6.222, 11.995], [9.59, 3.572, 8.864], [6.321, 9.27, 5.605], [5.402, 9.502, 11.338], [9.541, 9.507, 8.446], [1.426, 8.811, 11.3], [3.066, 2.214, 6.305], [3.507, 4.088, 12.333], [0.346, 6.641, 6.147], [4.846, 4.352, 19.292], [8.39, 4.537, 19.41], [1.438, 0.371, 17.768], [3.1, 0.764, 21.964], [6.519, 0.521, 19.767], [8.35, 9.856, 21.485], [4.825, 9.582, 19.377], [6.599, 7.451, 23.498], [10.283, 1.622, 17.951], [9.754, 2.014, 16.046], [1.269, 5.681, 17.79], [6.453, 1.615, 17.924], [10.1, 6.012, 21.975], [3.096, 4.638, 23.448], [8.353, 3.347, 23.071], [6.577, 8.476, 19.775], [4.851, 8.599, 23.069], [6.571, 5.722, 19.873], [1.351, 7.128, 21.682], [4.849, 1.883, 21.678], [4.85, 7.13, 21.68], [3.098, 9.888, 23.432], [9.994, 7.565, 16.008], [8.305, 9.671, 19.337], [10.11, 8.148, 13.07], [4.965, 5.673, 17.79], [10.188, 0.513, 19.791], [9.988, 8.505, 19.459], [10.098, 7.45, 23.497], [3.1, 6.011, 21.975], [3.106, 8.472, 19.608], [1.327, 4.387, 19.274], [3.095, 0.51, 19.829], [1.487, 2.91, 17.726], [6.599, 6.014, 21.972], [3.123, 1.76, 18.222], [10.104, 2.198, 23.491], [4.755, 2.932, 17.724], [8.35, 8.602, 23.07], [3.108, 3.218, 19.629], [8.355, 4.606, 21.492], [1.354, 1.882, 21.673], [1.346, 9.854, 21.484], [9.92, 3.253, 19.104], [6.602, 9.894, 23.441], [1.355, 8.179, 17.923], [4.855, 9.855, 21.485], [10.105, 4.64, 23.449], [1.317, 9.561, 19.389], [3.1, 2.194, 23.498], [10.116, 5.721, 19.832], [4.893, 8.17, 17.858], [4.846, 4.604, 21.492], [4.849, 3.347, 23.073], [8.083, 8.331, 17.748], [6.6, 4.641, 23.443], [3.084, 7.051, 18.043], [6.564, 7.089, 18.311], [10.051, 7.095, 17.888], [3.117, 5.719, 19.716], [8.349, 7.131, 21.68], [10.102, 0.763, 21.965], [6.6, 2.2, 23.494], [1.35, 8.598, 23.069], [6.6, 0.765, 21.966], [3.102, 7.448, 23.501], [10.099, 9.892, 23.44], [8.351, 1.882, 21.678], [2.819, 7.33, 16.017], [6.819, 3.268, 19.061], [1.353, 3.347, 23.071], [1.35, 4.603, 21.49], [8.656, 8.346, 14.565], [3.792, 1.848, 10.128], [4.772, 0.42, 17.8], [1.77, 1.763, 13.067], [5.999, 4.326, 16.113], [1.312, 8.998, 15.86], [7.289, 4.761, 12.932], [8.382, 2.374, 13.676], [0.337, 3.332, 13.604], [8.255, 5.751, 17.83], [8.362, 0.71, 17.973], [5.089, 4.149, 10.421], [1.288, 3.812, 15.537], [5.778, 1.636, 13.873]]}, "structure_after_r2SCAN": {"cell_angstrom": [10.5, 10.5, 29.0], "elements": "O O Si O O O O O O Si Si O Si Si Si O O O Si O O O Si O O O Si Si O O Si O O O Si O Si O O Si O O O O O Si O Si O Si Si O O Si Si Si O O O O O Si O O O O Si Si O O O O Hf Hf O Hf O O Hf O Hf O O Hf Hf O Hf O Hf O O O O O O Hf O O O O O Hf O Hf O O Hf Hf O O Hf O O O O O O O O O Hf O O O O Hf O O Hf Hf Hf O O Hf O Hf Hf O O O O O Hf O Dy Dy O Na Na Na Na O O O O O Na Na", "tags": "10000100011111010100010000011110100100011101110110011100100100010010101011121212111122212122221111112211112121212221212212112212111122222222112211111111111111", "positions_angstrom": [[2.992, 5.809, 10.462], [2.27, 1.735, 8.69], [4.449, 5.534, 6.492], [8.019, 7.15, 5.499], [8.524, 3.012, 6.724], [1.028, 4.034, 10.417], [5.318, 6.712, 5.751], [0.569, 9.319, 8.94], [6.514, 10.289, 7.99], [2.634, 9.686, 10.791], [2.918, 6.697, 14.414], [5.845, 8.653, 10.024], [8.132, 1.506, 14.968], [0.754, 7.68, 12.196], [6.81, 8.898, 8.807], [3.84, 8.914, 11.53], [5.598, 1.404, 6.127], [8.332, 9.039, 9.417], [6.651, 0.181, 6.392], [6.735, 7.722, 7.697], [9.37, 0.597, 8.143], [5.332, 0.565, 11.191], [8.494, 4.187, 7.836], [1.124, 5.967, 8.615], [9.398, 8.479, 7.19], [2.342, 7.92, 7.468], [1.857, 1.486, 7.102], [10.017, 3.416, 10.421], [2.481, 0.68, 11.335], [1.9, 7.184, 13.25], [9.464, 2.895, 12.662], [7.057, 4.287, 8.537], [3.144, 2.363, 14.393], [2.818, 5.676, 6.398], [5.484, 4.293, 8.882], [8.097, 10.452, 14.6], [4.62, 2.615, 6.624], [8.17, 0.663, 5.955], [8.886, 5.684, 7.42], [5.65, 7.217, 13.172], [2.952, 5.066, 14.449], [5.309, 3.872, 13.909], [1.88, 10.378, 6.87], [4.378, 7.348, 14.129], [10.0, 2.014, 11.288], [1.4, 5.591, 10.164], [4.791, 5.529, 8.087], [3.73, 3.727, 13.856], [6.954, 6.686, 13.913], [1.972, 9.331, 8.103], [1.638, 6.504, 7.148], [8.989, 4.112, 11.549], [6.748, 1.973, 15.746], [4.117, 5.107, 11.371], [9.27, 1.555, 6.82], [6.573, 7.714, 6.077], [0.481, 6.456, 11.146], [0.367, 1.914, 6.543], [4.869, 4.063, 5.892], [6.104, 8.712, 12.604], [4.868, 2.918, 8.226], [9.285, 6.987, 6.538], [3.149, 9.836, 9.095], [5.165, 6.158, 11.983], [9.59, 3.572, 8.864], [6.321, 9.27, 5.605], [5.349, 9.469, 11.344], [9.541, 9.507, 8.446], [1.366, 8.835, 11.244], [3.066, 2.214, 6.305], [3.405, 3.884, 12.17], [0.346, 6.641, 6.147], [4.512, 4.299, 19.022], [8.047, 4.498, 19.144], [1.094, 0.308, 17.482], [2.752, 0.717, 21.688], [6.164, 0.482, 19.499], [8.001, 9.809, 21.209], [4.485, 9.546, 19.105], [6.25, 7.404, 23.222], [9.952, 1.575, 17.71], [9.418, 1.969, 15.836], [0.922, 5.599, 17.514], [6.111, 1.563, 17.676], [9.751, 5.964, 21.699], [2.747, 4.59, 23.173], [8.005, 3.3, 22.795], [6.245, 8.435, 19.496], [4.503, 8.552, 22.793], [6.235, 5.688, 19.597], [1.003, 7.081, 21.407], [4.5, 1.835, 21.402], [4.502, 7.083, 21.404], [2.749, 9.841, 23.156], [9.724, 7.504, 15.774], [7.967, 9.619, 19.067], [9.963, 8.208, 12.932], [4.626, 5.625, 17.534], [9.852, 0.466, 19.524], [9.645, 8.465, 19.198], [9.75, 7.403, 23.222], [2.752, 5.964, 21.699], [2.778, 8.431, 19.368], [0.982, 4.326, 19.013], [2.752, 0.468, 19.543], [1.142, 2.859, 17.478], [6.251, 5.967, 21.696], [2.788, 1.721, 17.937], [9.755, 2.15, 23.216], [4.429, 2.887, 17.469], [8.002, 8.554, 22.794], [2.772, 3.168, 19.353], [8.007, 4.559, 21.216], [1.006, 1.834, 21.397], [0.997, 9.806, 21.209], [9.573, 3.214, 18.846], [6.254, 9.846, 23.165], [1.023, 8.104, 17.703], [4.507, 9.807, 21.21], [9.756, 4.593, 23.173], [0.985, 9.521, 19.121], [2.752, 2.147, 23.222], [9.766, 5.69, 19.549], [4.552, 8.13, 17.601], [4.497, 4.557, 21.216], [4.501, 3.3, 22.797], [7.757, 8.28, 17.469], [6.252, 4.593, 23.167], [2.762, 7.002, 17.838], [6.226, 7.056, 18.036], [9.72, 7.039, 17.655], [2.765, 5.662, 19.46], [8.0, 7.083, 21.405], [9.753, 0.715, 21.689], [6.251, 2.153, 23.218], [1.002, 8.55, 22.793], [6.251, 0.718, 21.69], [2.754, 7.401, 23.225], [9.751, 9.844, 23.164], [8.003, 1.834, 21.402], [2.501, 7.248, 15.827], [6.489, 3.233, 18.78], [1.004, 3.299, 22.795], [1.002, 4.555, 21.214], [8.407, 8.325, 14.36], [3.724, 1.918, 10.221], [4.439, 0.37, 17.514], [1.528, 1.613, 13.086], [5.902, 4.312, 15.974], [1.016, 8.927, 15.626], [7.115, 4.616, 12.874], [8.154, 2.371, 13.497], [0.169, 3.27, 13.564], [7.906, 5.683, 17.541], [8.021, 0.659, 17.727], [5.086, 4.144, 10.412], [0.951, 4.037, 15.462], [5.373, 1.47, 13.865]]}, "notes_on_the_results": {"known_limit": "Where our DFT code holds a lanthanide's 4f shell in the core, it uses pslibrary's PAW files with an added f projector. That projector was set by agreement with VASP, so a repeat in VASP isn't wholly independent. "}, "run_times": ["melt and quench of 2 cells with the learned potential PET-MAD, 64 runs (158 atoms): 2,603 to 5,170 s each on 4 vCPUs (AMD EPYC, Intel Xeon).", "r²SCAN relaxation in our DFT code, 127 runs (158 atoms): 119 to 779 s each on 16 vCPUs (AMD EPYC, Intel Xeon).", "HSE06 single point in our DFT code, 4 runs (158 atoms): 431 to 1,361 s each on 16 vCPUs (AMD EPYC, Intel Xeon)."]}